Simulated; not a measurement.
{"formula": "NiPt2Te4", "space_group": "C2/m", "property": "Bader charges", "method": {"name": "r²SCAN, with Bader's analysis of the density", "program": "our DFT code", "known_error": "In our tests on over 100 crystals, our DFT code's and VASP's mean charges of an element differed by 0.01 e in the median, and by about 0.3 e at most, in perchlorates, where our DFT code's match a calculation with all the electrons."}, "notes": ["Sites are numbered by element in the order of the structure's list, and are given only where an element's atoms differ by 0.05 e or more.", "A Bader charge is not an oxidation state: in a salt it's usually smaller, and in an alloy it also counts how the atoms share the space.", "Our own script averages the atoms' charges, and gives any maximum of the density on a bond between two like atoms of a non-metal or metalloid to those atoms.", "Electrons between the atoms, as in an electride, count as an atom's unless the density has a maximum there.", "The values leave out spin–orbit coupling."], "values": {"mean_charges_e": {"Ni": 0.18, "Pt": -0.44, "Te": 0.18}, "charges_of_unlike_sites_e": {"Te1": 0.22, "Te2": 0.14}, "mean_basin_volumes_Å3": {"Ni": 12.4, "Pt": 20.8, "Te": 25.9}}, "structure": {"cell": {"a": 12.909, "b": 4.126, "c": 7.012, "beta": 122.54}, "sites": [["Ni", "2a", 0, 0, 0], ["Pt", "4i", 0.2549, 0, 0.2455], ["Te", "4i", 0.1182, 0, 0.7836], ["Te", "4i", 0.3752, 0, 0.7113]], "relaxed_in": "r²SCAN", "starting_structure": "a calculated one from the Alexandria database"}, "ground_state": {"method": "r²SCAN", "program": "our DFT code", "energy_above_hull_meV_per_atom": 104, "magnetic_order": "none"}, "run_times": {"this_property": ["Our DFT code, r²SCAN single point with Bader charges (7 atoms, 576 k-points): 14 s on 16 vCPUs (Intel Xeon)."]}}